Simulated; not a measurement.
{"formula": "Ba2FeCl6", "space_group": "P2_1/c", "property": "effective masses", "method": {"name": "r²SCAN+U+rVV10 without spin–orbit coupling or phonons, as the bare bands' conductivity masses, averaged over each edge's carriers at 300 K", "program": "The DFT code and BoltzTraP2 26.3.1"}, "notes": ["A carrier's mass is the harmonic mean over directions.", "The distance to the next band is the least at one k-point, among the states within 0.1 eV of the edge.", "The moments are held in their order, which a real crystal may have lost at 300 K. Another order, even of nearly the same energy, can halve or double a heavy mass.", "Values are capped at 50 mₑ. A heavier mass is only rough, and the interpolation's noise can make it far too light.", "These masses can depend strongly on the U, and with the same U two codes differed by a quarter in one of our tests. Real carriers in such a crystal may hop as small polarons, which are left out.", "Coordinates of k are in the reciprocal axes of the conventional cell.", "The remaining notes are on the crystal's structure and ground state.", "In our tests on five chlorides and bromides, the gap in r²SCAN with a U was up to 1.5 eV too narrow.", "r²SCAN+U+rVV10 can choose the wrong magnetic order, or give one to a crystal that really has none."], "caution": "Some of these results are doubtful; see the notes after them.", "structure": {"cell": {"a": 6.549, "b": 7.896, "c": 11.362, "beta": 123.54}, "sites": [["Ba", "4e", 0.2884, 0.1026, 0.7415], ["Fe", "2a", 0, 0, 0], ["Cl", "4e", 0.1641, 0.0176, 0.2498], ["Cl", "4e", 0.2078, 0.7094, 0.0471], ["Cl", "4e", 0.3626, 0.1649, 0.0422]], "relaxed_in": "r²SCAN+U+rVV10 (U = 2.5 eV on Fe)", "starting_structure": "a calculated one from the Alexandria database"}, "values": {"electron_mass_mₑ": "over 50", "electron_masses_by_direction_mₑ": {"along b": "over 50", "at 11° from a": "over 50", "at 11° from the normal to the ab plane": "over 50"}, "electron_density_of_states_mass_mₑ": 20, "effective_density_of_conduction_states_at_300_K_per_cm3": 2.3e+21, "conduction_bottom_at": "zone-boundary point k = (0, 0.5, 0)", "distance_to_the_next_conduction_band_of_its_spin_eV": 0.16, "hole_mass_mₑ": 27, "hole_masses_by_direction_mₑ": {"along b": 14, "along a": 25, "normal to the ab plane": "over 50"}, "hole_density_of_states_mass_mₑ": 12, "effective_density_of_valence_states_at_300_K_per_cm3": 1e+21, "valence_top_at": "zone-boundary point k = (0.5, 0.5, −0.5)", "distance_to_the_next_valence_band_of_its_spin_eV": 0.57}, "ground_state": {"method": "r²SCAN+U+rVV10", "program": "dft", "energy_above_hull_meV_per_atom": 0, "magnetic_order": "antiferromagnetic"}, "notes_on_the_results": {"notes": ["The conduction band comes within 0.02 eV of its bottom at the zone-boundary point k = (0.5, 0.5, −0.5) too.", "Electrons, whose edge lies at the zone-boundary point k = (0, 0.5, 0): 53 mₑ along b, 620 at 11° from a and 850 at 11° from the normal to the ab plane, with a harmonic mean of 140. Their band comes within 0.02 eV of that edge at the zone-boundary point k = (0.5, 0.5, −0.5), where the gap counts as direct. Their density-of-states mass, with all bands and valleys, is 20.1 mₑ. At the edge's own wavevector, the next band of its spin lies 0.18 eV higher. Among the states within 0.1 eV of the edge, that vertical distance falls to about 0.16 eV.", "Holes, whose edge lies at the zone-boundary point k = (0.5, 0.5, −0.5): 14.3 mₑ along b, 25.1 along a and 580 normal to the ab plane, with a harmonic mean of 26.9. Their density-of-states mass, with all bands and valleys, is 11.7 mₑ. At the edge's own wavevector, the next band of its spin lies 0.68 eV lower. Among the states within 0.1 eV of the edge, that vertical distance falls to about 0.57 eV.", "HSE06 puts the conduction bottom at zone-boundary point k = (0, 0.5, 0.5), so the electrons' masses may differ from these."], "on_the_method": {"known_error": "We have no test on magnets or on bands as narrow as its electrons' and holes', whose masses depend strongly on the functional and the U, and whose real carriers often hop as small polarons."}}, "run_times": {"this_property": ["r²SCAN+U+rVV10 single point with band energies, 4 runs (18 atoms, 80 k-points, spin-polarised): from 56 s (bands at 61 k-points) to 2.5 min (bands at 320 k-points) on 16 vCPUs (Intel Xeon), summing to 6.0 min.", "BoltzTraP2, band interpolation and Boltzmann transport (18 atoms, 8 bands, 99 irreducible k-points): 5 s on 4 vCPUs (Intel Xeon).", "Together these used 97 vCPU-minutes."]}}